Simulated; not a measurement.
{"formula": "CaSe", "space_group": "Fm-3m", "property": "the optical frequencies, with the atoms that move in each", "method": {"name": "lattice dynamics at Γ, starting from the crystal as relaxed in LAK", "program": "VASP 6.6.1", "run_in": "LAK", "as_run": ["VASP calculated the vibrations at Γ from displacements in LAK, for the relaxed crystal."], "in_general": "The harmonic frequencies at the zone centre of the primitive cell are calculated in the ground state's own method and magnetic order, for a metal or an insulator. They leave out the longitudinal shift, anharmonicity and the rest of the zone, so they can't show that a crystal is stable. Against 15 or more crystals' measurements, r²SCAN's and HSE06's highest frequency was typically 2 or 3% off, more if soft. Our DFT code gives the force constants, or VASP the forces on displaced atoms, from which our own scripts take them. The scripts impose the crystal's symmetry and the acoustic sum rule, and find the modes."}, "notes": ["VASP calculated the vibrations at Γ from displacements in LAK, for the relaxed crystal."], "structure": {"cell": {"a": 5.975}, "sites": [["Ca", "4a", 0, 0, 0], ["Se", "4b", 0.5, 0.5, 0.5]], "relaxed_in": "LAK", "starting_structure": "a measured one from the Crystallography Open Database"}, "values": {"lowest_optical_vibration_at_Γ_in_cm⁻¹": 176, "highest_vibration_at_Γ_without_the_longitudinal_shift_in_cm⁻¹": 176}, "notes_on_the_results": {"notes": ["Optical vibrations at Γ in cm⁻¹: 176 (×3). Its kinetic energy is 66% Ca and 34% Se. In a polar crystal these are the transverse frequencies.", "Each element's frequency in cm⁻¹, if one of its atoms moved in every primitive cell, all in step, with the other atoms held, as a root mean square over sites and directions: Ca 143 and Se 102. The root mean square of all the frequencies at Γ, with the three acoustic ones as zero, is 124 cm⁻¹."]}, "run_times": {"this_calculation": ["VASP, LAK forces in one displaced cell for Γ phonons, 2 runs (2 atoms, 6×6×6 k-mesh): 18 s each on 16 vCPUs (AMD EPYC)."]}}